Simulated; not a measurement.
{"formula": "YThOsGa", "space_group": "Amm2", "property": "Bader charges", "method": {"name": "r²SCAN, with Bader's analysis of the density", "program": "our DFT code", "known_error": "In our tests on over 100 crystals, our DFT code's and VASP's mean charges of an element differed by 0.01 e in the median, and by about 0.3 e at most, in perchlorates, where our DFT code's match a calculation with all the electrons."}, "notes": ["A Bader charge is not an oxidation state: in a salt it's usually smaller, and in an alloy it also counts how the atoms share the space.", "Our own script averages the atoms' charges, and gives any maximum of the density on a bond between two like atoms of a non-metal or metalloid to those atoms.", "Electrons between the atoms, as in an electride, count as an atom's unless the density has a maximum there.", "The values leave out spin–orbit coupling."], "values": {"mean_charges_e": {"Y": 1.59, "Th": 1.39, "Os": -1.92, "Ga": -1.06}, "mean_basin_volumes_Å3": {"Y": 16.9, "Th": 24.0, "Os": 28.5, "Ga": 24.2}}, "structure": {"cell": {"a": 3.945, "b": 4.146, "c": 11.436}, "sites": [["Y", "2a", 0, 0, 0], ["Th", "2b", 0.5, 0, 0.2741], ["Os", "2a", 0, 0, 0.7288], ["Ga", "2b", 0.5, 0, 0.5721]], "relaxed_in": "r²SCAN", "starting_structure": "a calculated one from the Alexandria database"}, "ground_state": {"method": "r²SCAN", "program": "our DFT code", "energy_above_hull_meV_per_atom": 2, "magnetic_order": "none"}, "run_times": {"this_property": ["Our DFT code, r²SCAN single point with Bader charges (4 atoms, 2,304 k-points): 95 s on 4 vCPUs (Intel Xeon)."]}}